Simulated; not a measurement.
{"formula": "UPdSn", "space_group": "P6_3/mmc", "property": "plasma frequency and Fermi velocity", "method": {"name": "r²SCAN", "program": "The DFT code and BoltzTraP2 26.3.1", "known_error": "In our tests on 28 metals, its plasma frequencies missed the measured ones by 13% in the median and were mostly too high, most of all in the magnets Fe and FeSn, at 1.7 and 2.6 times the measured."}, "notes": ["BoltzTraP2 interpolated the bands from 156 irreducible k-points. The sums over the Fermi surface are at 300 K, without spin–orbit coupling, averaged over magnetic domains. The plasma frequency is Drude's, unscreened. All electrons are taken to have one mean free path λ, which isn't calculated. Correlations that make electrons heavier are left out.", "In reality an actinide's 5f bands are much changed by spin–orbit coupling and by correlation, which are left out, so these figures are only a rough guide wherever those bands reach the Fermi level.", "These are the figures of the magnetic order that is given, and can change much with that order.", "The remaining notes are on the crystal's structure and ground state.", "A partly filled 5f shell has several states in r²SCAN, and a calculation can end in one that is up to 0.1 eV per atom above the lowest, with another gap and another ranking of the magnetic orders. In our tests, r²SCAN's volumes for metals with moments on uranium ran from 4% too small to 7% too large.", "DFT can miss strong correlation in the 5f bands of uranium, so the real states at the Fermi level may be quite different.", "r²SCAN can give a metal moments that are too large, or that the real one lacks, and can choose the wrong order."], "caution": "The crystal's structure or ground state is in some doubt; see the notes after the results.", "structure": {"cell": {"a": 4.948, "c": 5.916}, "sites": [["U", "2a", 0, 0, 0], ["Pd", "2c", "1/3", "2/3", 0.25], ["Sn", "2d", "1/3", "2/3", 0.75]], "relaxed_in": "r²SCAN", "starting_structure": "a calculated one from the Materials Project"}, "values": {"plasma_frequency_eV": 2.01, "rms_fermi_velocity_1e5_m_per_s": 2.68, "resistivity_times_mean_free_path_1e-16_ohm_m2": 35.5, "lowest_plasma_frequency_eV": 1.63, "highest_plasma_frequency_eV": 2.62, "resistivity_times_mean_free_path_along_best_axis_1e-16_ohm_m2": 23.0, "resistivity_times_mean_free_path_along_worst_axis_1e-16_ohm_m2": 48.7}, "ground_state": {"method": "r²SCAN", "program": "dft", "energy_above_hull_meV_per_atom": 0, "magnetic_order": "antiferromagnetic"}, "notes_on_the_results": {"notes": ["The plasma frequency is 1.63 eV in the ab plane and 2.62 along c, with a root mean square of 2.01. On their own k-mesh, these sums have 0.45 states per eV and atom at the Fermi level.", "The resistivity times λ is 48.7 × 10⁻¹⁶ Ω m² in the ab plane and 23.0 along c, with a harmonic mean of 35.5.", "The remaining notes are on the crystal's structure and ground state.", "The ground state's moments on uranium are the spins alone, without the orbital moments that spin–orbit coupling brings. The real moments on uranium, and their order, may be quite different, and in many such metals they vanish."]}, "run_times": {"this_property": ["r²SCAN single point with band energies, 3 runs (12 atoms, 336 k-points, spin-polarised): from 59 s (bands at 60 k-points) to 86 s (bands at 320 k-points) on 16 vCPUs (AMD EPYC), summing to 3.5 min.", "BoltzTraP2, band interpolation and Boltzmann transport, 2 runs (12 atoms, 22 bands): 5 s (60 irreducible k-points) and 5 s (156 irreducible k-points) on 4 vCPUs (AMD EPYC).", "Together these used 56 vCPU-minutes."]}}